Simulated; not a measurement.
{"formula": "ZnAs", "space_group": "Pbca", "property": "the gap in a hybrid made for molecules, with unscreened exchange at long range", "method": {"name": "a long-range corrected hybrid, starting from the crystal as relaxed in r²SCAN", "program": "dft", "settings": {"hybrid": "CAM-B3LYP"}, "run_in": "CAM-B3LYP", "as_run": ["The DFT code calculated the crystal as relaxed in r²SCAN, with no atom moved, in CAM-B3LYP, which has 19% exact exchange at short range and 65% at long range, with parameters fitted to molecules."], "in_general": "CAM-B3LYP (Yanai et al., 2004) and LC-ωPBE (Vydrov and Scuseria, 2006) lack a crystal's screening. Spin–orbit coupling and zero-point motion are left out. Allowing for those, in our tests CAM-B3LYP's gaps were 1 to 3 eV too wide in semiconductors and main-group oxides, and LC-ωPBE's 4 to 5, reaching 5 and 7 with partly filled d shells. CAM-B3LYP was within about 1 eV in alkali halides and alkaline-earth fluorides. The DFT code gives the levels and the moments. Our own scripts find the band edges, taking levels between the k-mesh's points from a like hybrid of shorter range."}, "notes": ["The DFT code calculated the crystal as relaxed in r²SCAN, with no atom moved, in CAM-B3LYP, which has 19% exact exchange at short range and 65% at long range, with parameters fitted to molecules."], "structure": {"cell": {"a": 5.676, "b": 7.24, "c": 7.563}, "sites": [["Zn", "8c", 0.0361, 0.1149, 0.1333], ["As", "8c", 0.1367, 0.5738, 0.8991]], "relaxed_in": "r²SCAN", "starting_structure": "a measured one from the Crystallography Open Database"}, "values": {"band_gap_by_CAM-B3LYP_in_eV": 3.22}, "notes_on_the_results": {"notes": ["Band gap (CAM-B3LYP): 3.22 eV, indirect, from a point near k = (0.45, 0, 0) to a point near k = (0.28, 0.24, 0.12). At their nearest, the two edges' k-points lie 0.30 Å⁻¹ apart. The least direct gap is 3.66 eV, at a point near k = (0.47, 0, 0). r²SCAN's own gap is 0.62 eV, and its least direct gap is 1.03 eV. Here k is in the reciprocal axes of the conventional cell."]}, "run_times": {"this_calculation": ["CAM-B3LYP single point (16 atoms, 54 k-points): 95 s on 16 vCPUs (AMD EPYC).", "The DFT code, double-range-separated hybrid single point with band energies (16 atoms, 54 k-points, bands at 8 k-points): 4.0 min on 16 vCPUs (AMD EPYC).", "Together these used 89 vCPU-minutes."]}}